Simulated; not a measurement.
{"fragment": "HI", "formula": "HI", "face": "Ni₂Al₃(10-11)", "about": "Part of a network of reactions for the thermal atomic layer deposition of Ni2Al3 on itself. The slab was cut from the crystal at rev-vdW-DF2's lattice (a = 4.023, c = 4.895 Å), and is 8.5 Å thick, with its lowest 56% of atoms held and Al outermost. In rev-vdW-DF2 it had the lowest surface energy of 27 endings of 9 low-index faces that aren't polar, each in its smallest cell, at chemical potentials midway between those of the film's equilibria with its two neighbouring solids. In rev-vdW-DF2's tests of this slab with Cl, CO and an adatom, a finer k-mesh than the energies' moved an energy of adsorption by up to 0.01 eV (0.9%), a wider cell (where the site was the same) by 0.01 eV (0.9%), and more held layers by 0.04 eV (2.9%), where the percentages are of those energies' mean size.", "method": "Plane-wave PAW DFT. rev-vdW-DF2 made the structures and vibrations, from starts that learned potentials proposed, and r²SCAN+rVV10, optB88-vdW and RPBE are single points on those structures. optB88-vdW is close kin to rev-vdW-DF2, so their agreement shows little, and RPBE has no dispersion, so it binds large fragments too weakly. A star marks what is adsorbed. Each fragment is alone in its cell on a clean face, where a film that grows is crowded and rough. Energies are electronic, with no zero-point energy unless they say so. The slab is Al60Ni30, with its lowest 50 atoms held, in a cell of 1.21 nm² by 25 Å, with a dipole correction. Its k-mesh is 2×2 shifted for structures and 3×3 for energies, which are extrapolated from a Gaussian smearing of 0.2 eV. Each energy had a search for lower electronic states. rev-vdW-DF2's also tested for a magnet, and the other methods have spin only where it found one. Free molecules and solids were relaxed in rev-vdW-DF2 too, in cells and meshes of their own, and each method has one cutoff for them and the slab. Atoms count as bonded within 1.22 times the sum of their covalent radii plus 0.1 Å, and hollows of different stacking aren't told apart. Wavenumbers are with the slab held still, so by the reduced mass the stretch of a bond to one of its atoms is too low, by up to about half where that atom is much the lighter.", "search": "The learned potential PET-MAD relaxed 32 starts, which were made by docking it at random sites. It then tried 16 changes to the lowest. Another learned potential relaxed 48 more starts. DFT relaxed 5 of the proposed structures.", "known_errors": ["Against 9 binding energies of H, O and small molecules on Ru, Rh and Ir, derived from measurements, the mean absolute error was 0.33 eV (29% of the mean size) in rev-vdW-DF2, 0.49 (43%) in r²SCAN+rVV10, 0.33 (29%) in optB88-vdW and 0.29 (25%) in RPBE. In rev-vdW-DF2, all of them were too strong. RPBE's error is mostly that of NH₃ and two alkanes, which it binds too weakly or not at all. In rev-vdW-DF2, 7 differences between them of over 0.2 eV (0.61 on average) were 25% off, and 100% had the right sign. So rev-vdW-DF2 missed our pass mark (0.2 eV and 25%, with differences under 50% off and 85% right in sign). Trends between faces are barely tested. No measured case had a halogen, a precursor or a large ligand, or was on Mo or a compound.", "A random 75 early fragments were searched again, about three times as hard and from another seed. In rev-vdW-DF2 that found a state over 0.1 eV lower (3% of a mean formation energy) in 6 of them, by at most 0.8 eV. The larger ones among them had had about 50 to 65 starts on PET-MAD, where later ones have 112."], "first_starts_that_became_something_else_on_PET-MAD": {"H* + I*": 21}, "adsorption_energy_eV": {"reaction": "HI(g) → HI*", "rev-vdW-DF2": -0.44, "r²SCAN+rVV10": -0.4, "optB88-vdW": -0.46, "RPBE": -0.06, "range": "0.40 eV, 118% of their mean size (0.06 eV without RPBE)", "signs": "agree"}, "desorption": {"about": "Whole, by detailed balance with an ideal gas, assuming that every collision sticks with no barrier, on 15 sites a nm². It may react sooner. The adsorbate's atoms vibrate harmonically on a rigid slab, with imaginary modes and those under 50 cm⁻¹ raised to that, which understates the entropy of what is loosely bound.", "°C": [200, 300, 400], "rev-vdW-DF2_zero_point_change_on_adsorbing_eV": 0.01, "free_energy_of_adsorption_at_10_Pa_eV": {"rev-vdW-DF2": [0.6, 0.81, 1.02], "r²SCAN+rVV10": [0.63, 0.85, 1.05], "optB88-vdW": [0.57, 0.78, 0.99]}, "log10_rate_constant_per_s": {"rev-vdW-DF2": [10.2, 10.9, 11.4], "r²SCAN+rVV10": [10.6, 11.2, 11.7], "optB88-vdW": [10.0, 10.7, 11.2], "range": [0.6, 0.5, 0.5]}, "unbound_at_this_structure_or_too_weakly_bound_for_a_rate_in": ["RPBE"]}, "in_rev-vdW-DF2": {"bonded": "I to 1 Al", "bonds_to_the_slab_Å": {"I1–Al(s)": [2.92]}, "own_bonds_Å": {"I1–H2": 1.7}, "bader_charge_e": -0.21, "bader_charges_e": {"I1": -0.11, "H2": -0.1}, "work_function_eV": {"clean": 3.87, "with_it": 3.78}, "largest_move_of_a_slab_atom_Å": 0.15, "wavenumbers_cm-1": "25 29 57 219 330 1661", "poses_and_their_eV_above_it_on_the_structures_mesh": [["I to 1 Al", 0.0], ["I to 1 Al", 0.06]], "structure_Å": "I1 0.00 0.00 2.79; H2 0.22 -1.52 3.52; Al(s) -0.22 -0.95 0.04"}, "doubts": ["Some of these results are doubtful; see the notes after them."], "notes_on_the_results": {"doubts": ["In DFT 2 of its 5 starts didn't stay whole, and the lowest of those became H* + I*, so this minimum may be a high and short-lived one, whose energy is no guide to how strongly the face binds it."]}, "run_times": ["a search for a fragment's poses with the learned potential PET-MAD (92 atoms): 153 s on 16 vCPUs (AMD EPYC).", "relaxations with a learned potential, and not DFT (92 atoms): 3 s on one shared H100.", "rev-vdW-DF2 relaxation of a slab, 6 runs (90 to 92 atoms): 31 to 539 s each on 16 vCPUs (AMD EPYC, Intel Xeon).", "rev-vdW-DF2 single point on a slab, with a search for lower electronic states, 3 runs (90 to 92 atoms): 43 to 650 s each on 16 vCPUs (AMD EPYC, Intel Xeon).", "r²SCAN+rVV10 single point on a slab, with a search for lower electronic states, 2 runs (90 to 92 atoms): 135 to 181 s each on 16 vCPUs (AMD EPYC).", "optB88-vdW single point on a slab, with a search for lower electronic states, 2 runs (90 to 92 atoms): 32 to 46 s each on 16 vCPUs (AMD EPYC).", "RPBE single point on a slab, with a search for lower electronic states, 2 runs (90 to 92 atoms): 42 to 157 s each on 16 vCPUs (AMD EPYC, Intel Xeon).", "rev-vdW-DF2 force constants of an adsorbate by finite differences in the DFT code (92 atoms): 213 s on 16 vCPUs (Intel Xeon)."]}